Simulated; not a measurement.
{"formula": "AgZn2GaO4", "space_group": "I-42m", "property": "point defect", "of": {"defect": "N on O's site"}, "method": {"name": "r²SCAN supercell at one k-point, searched from several starting structures in PBEsol, corrected for its size, and set against HSE06's band edges", "program": "VASP 6.6.1, with our DFT code for the band edges and the permittivity, and pydefect 0.10.1 for the correction", "known_error": "Twenty-four acceptors' levels were 0.26 eV from measured ones on average, and mostly too deep; formation energies were 0.5 eV off for Schottky and Frenkel pairs, nearly all in halides, and a like calculation of neutral oxygen vacancies was 0.8 eV off."}, "notes": ["Charges from +1 to −1 were calculated, in a supercell of 64 atoms whose images lie 9.7 Å apart. There, at one mean-value k-point, away from Γ, VASP relaxed nine defect structures with PBEsol, and then, with r²SCAN, the best at each charge that the defect held. A relaxation stops, often at its first step in the second functional, once it is predicted to gain under 4 meV more in the first or 8 meV in the second, and that gain is counted. One that runs out of steps may have up to 50 meV left. The size correction (after Kumagai and Oba) uses a static permittivity of 9.4 to 10.9 by axis.", "The remaining notes are on the crystal's structure and ground state.", "r²SCAN puts Cu's and Ag's filled d levels too high, so such a compound's gap is typically 0.8 to 1.5 eV too narrow, and can close."], "caution": "Some of these results are doubtful; see the notes after them.", "structure": {"cell": {"a": 4.84, "c": 8.588}, "sites": [["Ag", "2a", 0, 0, 0], ["Zn", "4d", 0, 0.5, 0.25], ["Ga", "2b", 0, 0, 0.5], ["O", "8i", 0.2091, 0.2091, 0.3637]], "relaxed_in": "r²SCAN", "starting_structure": "a calculated one from the Alexandria database"}, "values": {"host_band_gap_eV": 1.65, "stable_charges": [1, 0], "further_charges_may_be_stable": true, "transition_levels": [{"charges": "+1/0", "above_valence_band_eV": 0.59, "below_conduction_band_eV": 1.05}], "formation_energy_with_fermi_level_at_valence_band_top_eV": {"+1": 3.82, "0": 4.41, "-1": 6.1}, "formation_energy_with_fermi_level_in_mid_gap_eV": 4.41, "growth_for_these_energies": {"chemical_potentials_from_elements_at_0_K_eV": {"N": -1.03, "O": -0.57}, "in_equilibrium_with": ["the phases into which the crystal would decompose, in its place", "elemental Ag", "N₂ gas at 1000 K and 1 bar", "solid ZnO from the Materials Project", "solid AgGaO₂ from the Materials Project", "solid ZnGa₂O₄ from the Materials Project"]}, "unpaired_electrons": {"+1": 0, "0": 1}}, "ground_state": {"method": "r²SCAN", "program": "our DFT code", "energy_above_hull_meV_per_atom": 79, "magnetic_order": "none"}, "notes_on_the_results": {"notes": ["Aligned by the mean electrostatic potential, HSE06's valence-band top lies 0.85 eV below r²SCAN's, and its conduction-band bottom 0.36 eV above r²SCAN's, whose gap is 0.44 eV with the supercell's settings. Unless it is said below, a deep level stays put while those edges move, so its depth changes by that edge's shift.", "No negative state was found to be stable in the gap (though the crossing (0/−1) lies only 0.05 eV inside the conduction band).", "At a charge of 0, with one unpaired electron and 69% of the atoms' spin on one N and one Ag, it has 1 Ga at 1.88 Å, 2 Zn at 1.97 Å and 1 Ag at 2.12 Å, where O had 1 Ga at 1.85 Å, 2 Zn at 1.99 Å and 1 Ag at 2.31 Å. At a charge of +1, it has 1 Ga at 1.90 Å, 2 Zn at 1.99 Å and 1 Ag at 2.08 Å, where O had 1 Ga at 1.85 Å, 2 Zn at 1.99 Å and 1 Ag at 2.31 Å.", "By these energies the crystal can't form from O₂ at 1000 K and 1 bar (−1.10 eV for O), so, of the growths that its competing phases allow, the one that needs the least of that gas is taken, whether or not it is the best. These energies put the crystal 79 meV per atom above its competing phases of other formulas, so it is taken as level with them, which narrows the chemical potentials' range or fixes them.", "No growth is in equilibrium with so unstable a crystal. Its own atoms' chemical potentials are on average 0.08 eV higher than those that are used, and one element's may be many times that, which would shift the formation energies, but not the levels.", "The level (+1/0) lies inside r²SCAN's own valence band, and would leave the gap if it moved with that edge to HSE06's. By this method, the last hole at a charge of +1 is bound hardly more deeply, if at all, than one that traps itself in the perfect crystal, which gains 0.47 eV with its self-interaction avoided. So it may belong or pass to the host, and that charge may not be stable. By a count of its electrons this N is a single acceptor, with a closed shell at a charge of −1. That misses being stable by no more than this method can err, so it may well be stable. Only the nearest neighbours are listed, so longer bonds may be left out."]}, "run_times": {"this_property": ["Our DFT code, r²SCAN single point (8 atoms, 5×5×5 k-mesh): 4 s on 4 vCPUs (AMD EPYC 9R45).", "Our DFT code, HSE06 single point (8 atoms, 6×6×6 k-mesh): 22 s on 16 vCPUs (AMD EPYC).", "Our DFT code, r²SCAN single point with band energies (8 atoms, 6×6×6 k-mesh, bands at 4 k-points): 7 s on 4 vCPUs (AMD EPYC).", "Our DFT code, r²SCAN DFPT Γ-point phonons, permittivity and Born charges with their ground state (8 atoms, 432 k-points, 12×12×12 k-mesh for the density and further k-points of its own for the field's response): 2.1 min on 16 vCPUs (AMD EPYC).", "pydefect, finite-size charge corrections, 13 runs: 2 to 4 s each on 4 vCPUs, summing to 34 s.", "Its runs, timed or not, include those on the perfect crystal, and any on an element, but not those behind its hull of competing phases."]}}